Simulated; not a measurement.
{"formula": "CaHf2TeO8", "space_group": "Cmmm", "property": "infrared spectrum", "method": {"name": "r²SCAN, from the harmonic vibrations at Γ and the Born charges", "program": "dft", "known_error": "In our tests of r²SCAN on 200 measured infrared and Raman lines of 41 crystals, half of the frequencies were within 1.6% and nine in ten within 7%, soft ones worst, but no intensity was compared with a measurement."}, "notes": ["By symmetry, the optical modes are 5Ag + 3B1g + 3B2g + 4B3g, seen in Raman spectra alone; 6B1u + 5B2u + 6B3u, seen in infrared spectra alone; and Au, seen in neither.", "Only a few kinds of bond are examined in naming a mode's motion, so it may also stretch others.", "The lines are at their harmonic, transverse frequencies. Stability away from Γ wasn't calculated. Intensities are areas, averaged over directions and for a mole of the formula as it's written. A relative one has the largest as 100, and is null where symmetry forbids the line. Brackets give the direction of the field that is absorbed. Only the main shares of the kinetic energy are given.", "The values leave out spin–orbit coupling.", "The remaining notes are on the crystal's structure and ground state.", "The gap in r²SCAN is typically 20 to 30% too narrow, by our tests."], "caution": "Some of these results are doubtful; see the notes after them.", "structure": {"cell": {"a": 6.727, "b": 6.869, "c": 6.562}, "sites": [["Ca", "2a", 0, 0, 0], ["Hf", "4l", 0, 0.5, 0.2445], ["Te", "2d", 0, 0, 0.5], ["O", "4i", 0, 0.3207, 0], ["O", "4j", 0, 0.2867, 0.5], ["O", "8o", 0.196, 0, 0.289]], "relaxed_in": "r²SCAN", "starting_structure": "a calculated one from the Alexandria database"}, "values": {"infrared_active_lines": 17, "strongest_line_cm-1": 639, "its_intensity_km_per_mol": 1973, "total_intensity_km_per_mol": 11622, "highest_polar_longitudinal_frequency_cm-1": 813, "lines": [{"frequency_cm-1": 83, "symmetry": "B3g", "relative_intensity": null, "raman_active": true, "kinetic_energy": "Hf 99%"}, {"frequency_cm-1": 107, "symmetry": "B1g", "relative_intensity": null, "raman_active": true, "kinetic_energy": "O 100%"}, {"frequency_cm-1": 129, "symmetry": "B3u (∥ a)", "relative_intensity": 4, "raman_active": false, "kinetic_energy": "Ca 75%, O 19%"}, {"frequency_cm-1": 130, "symmetry": "B1u (∥ c)", "relative_intensity": 10, "raman_active": false, "kinetic_energy": "Hf 41%, Te 32%, O 15%"}, {"frequency_cm-1": 149, "symmetry": "B2g", "relative_intensity": null, "raman_active": true, "kinetic_energy": "Hf 96%"}, {"frequency_cm-1": 161, "symmetry": "B2u (∥ b)", "relative_intensity": 23, "raman_active": false, "kinetic_energy": "O 44%, Hf 27%, Te 24%"}, {"frequency_cm-1": 215, "symmetry": "B1g", "relative_intensity": null, "raman_active": true, "kinetic_energy": "O 100%"}, {"frequency_cm-1": 238, "symmetry": "Ag", "relative_intensity": null, "raman_active": true, "kinetic_energy": "Hf 98%"}, {"frequency_cm-1": 252, "symmetry": "B3u (∥ a)", "relative_intensity": 2, "raman_active": false, "kinetic_energy": "O 62%, Te 33%"}, {"frequency_cm-1": 258, "symmetry": "B3g", "relative_intensity": null, "raman_active": true, "kinetic_energy": "O 100%"}, {"frequency_cm-1": 261, "symmetry": "B3u (∥ a)", "relative_intensity": 58, "raman_active": false, "kinetic_energy": "O 58%, Hf 35%"}, {"frequency_cm-1": 267, "symmetry": "B2u (∥ b)", "relative_intensity": 16, "raman_active": false, "kinetic_energy": "Ca 52%, O 23%, Te 18%"}, {"frequency_cm-1": 291, "symmetry": "Au", "relative_intensity": null, "raman_active": false, "kinetic_energy": "O 100%"}, {"frequency_cm-1": 309, "symmetry": "B1u (∥ c)", "relative_intensity": 66, "raman_active": false, "kinetic_energy": "Ca 56%, O 40%"}, {"frequency_cm-1": 323, "symmetry": "B2u (∥ b)", "relative_intensity": 36, "raman_active": false, "kinetic_energy": "Te 35%, Ca 30%, O 26%"}, {"frequency_cm-1": 333, "symmetry": "B3u (∥ a)", "relative_intensity": 11, "raman_active": false, "kinetic_energy": "O 56%, Te 29%"}, {"frequency_cm-1": 383, "symmetry": "B1u (∥ c)", "relative_intensity": 54, "raman_active": false, "kinetic_energy": "O 51%, Te 26%, Ca 22%", "motion": "stretches Hf–O"}, {"frequency_cm-1": 394, "symmetry": "B3g", "relative_intensity": null, "raman_active": true, "kinetic_energy": "O 100%", "motion": "stretches Hf–O"}, {"frequency_cm-1": 397, "symmetry": "B2g", "relative_intensity": null, "raman_active": true, "kinetic_energy": "O 97%"}, {"frequency_cm-1": 425, "symmetry": "B1g", "relative_intensity": null, "raman_active": true, "kinetic_energy": "O 100%"}, {"frequency_cm-1": 458, "symmetry": "B3u (∥ a)", "relative_intensity": 37, "raman_active": false, "kinetic_energy": "O 94%"}, {"frequency_cm-1": 460, "symmetry": "B3g", "relative_intensity": null, "raman_active": true, "kinetic_energy": "O 99%", "motion": "stretches Hf–O"}, {"frequency_cm-1": 477, "symmetry": "B1u (∥ c)", "relative_intensity": 38, "raman_active": false, "kinetic_energy": "O 82%"}, {"frequency_cm-1": 512, "symmetry": "Ag", "relative_intensity": null, "raman_active": true, "kinetic_energy": "O 100%"}, {"frequency_cm-1": 540, "symmetry": "B2u (∥ b)", "relative_intensity": 92, "raman_active": false, "kinetic_energy": "O 93%", "motion": "stretches Hf–O"}, {"frequency_cm-1": 573, "symmetry": "B2u (∥ b)", "relative_intensity": 1, "raman_active": false, "kinetic_energy": "O 94%", "motion": "stretches Hf–O and Te–O"}, {"frequency_cm-1": 574, "symmetry": "Ag", "relative_intensity": null, "raman_active": true, "kinetic_energy": "O 99%", "motion": "stretches Te–O and Hf–O"}, {"frequency_cm-1": 589, "symmetry": "B2g", "relative_intensity": null, "raman_active": true, "kinetic_energy": "O 100%", "motion": "stretches Te–O and Hf–O"}, {"frequency_cm-1": 600, "symmetry": "B1u (∥ c)", "relative_intensity": 32, "raman_active": false, "kinetic_energy": "O 97%", "motion": "stretches Hf–O"}, {"frequency_cm-1": 639, "symmetry": "B3u (∥ a)", "relative_intensity": 100, "raman_active": false, "kinetic_energy": "O 92%", "motion": "stretches Te–O"}, {"frequency_cm-1": 737, "symmetry": "Ag", "relative_intensity": null, "raman_active": true, "kinetic_energy": "O 98%", "motion": "stretches Hf–O"}, {"frequency_cm-1": 761, "symmetry": "B1u (∥ c)", "relative_intensity": 8, "raman_active": false, "kinetic_energy": "O 94%", "motion": "stretches Hf–O and Te–O"}, {"frequency_cm-1": 803, "symmetry": "Ag", "relative_intensity": null, "raman_active": true, "kinetic_energy": "O 100%", "motion": "stretches Hf–O and Te–O"}]}, "ground_state": {"method": "r²SCAN", "program": "dft", "energy_above_hull_meV_per_atom": 59, "magnetic_order": "none"}, "notes_on_the_results": {"notes": ["The second strongest line, at 540 cm⁻¹, is 92% as strong as the strongest, so a small error could make them change places.", "The Born charges, as means over directions and each element's atoms, are 2.59 for Ca, 5.17 for Hf, 5.85 for Te and −2.35 for O. A line's dipole needn't follow from the mean Born charges, since their principal values run from 4.15 to 6.02 for Hf and from −3.75 to −1.19 for O."]}, "run_times": {"this_property": ["r²SCAN DFPT Γ-point phonons, permittivity and Born charges with their ground state (12 atoms, 72 k-points, further k-points of its own for the field's response): 30 s on 16 vCPUs (Intel Xeon)."]}}